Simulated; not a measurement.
{"formula": "CsCe2Te6", "space_group": "Amm2", "property": "magnetic ground state among collinear orders", "method": {"name": "r²SCAN+rVV10", "program": "dft", "known_error": "On compounds of Ce, Yb and the actinides in our tests, it told rightly whether a magnet has a net moment or is an antiferromagnet in 29 of 41, and gave moments to 30 of 43 that have no magnetic order. Its competing phases and elements may have used any of our builds. Put on one zero, their energies agreed within 0.13 meV per atom in nine of ten, but about one magnetic run in fifty ended in another state."}, "notes": ["The moments are spins alone, and a site's is that within a sphere whose radius is about 0.4 of its atom's shortest bond.", "A label such as Ce2 counts that element's sites, in the structure's order.", "The values with spin–orbit coupling rest on a further run, with no atom moved and the spins started along c. All the others leave it out. A small change in Ce's spin doesn't show that the coupling matters little.", "The polarisation is averaged over about 0.1 eV.", "r²SCAN leaves the 4f electron of trivalent Ce at the Fermi level, which can make an insulator a metal. A partly filled 4f shell has several states in r²SCAN, and a calculation can end in one that is up to 0.1 eV per atom above the lowest.", "r²SCAN+rVV10 can give a metal moments that are too large, or that the real one lacks, and can choose the wrong order.", "The moment on Ce is the spin alone, without the orbital moment, which opposes the spin and is usually larger."], "caution": "Some of these results are doubtful; see the notes after them.", "structure": {"cell": {"a": 6.064, "b": 4.426, "c": 25.183}, "sites": [["Cs", "2a", 0, 0, 0], ["Ce", "2a", 0, 0, 0.1895], ["Ce", "2b", 0.5, 0, 0.8195], ["Te", "2a", 0, 0, 0.7764], ["Te", "2b", 0.5, 0, 0.2282], ["Te", "4c", 0.2384, 0, 0.6164], ["Te", "4c", 0.2608, 0, 0.3925]], "relaxed_in": "r²SCAN+rVV10", "starting_structure": "a calculated one, made by putting other elements into a structure from the Materials Project or the Crystallography Open Database and relaxing it with the learned potential PET-OMat"}, "values": {"magnetic_order": "ferromagnetic", "kind_of_order_is_decided_in_this_method": false, "net_moment_μB_per_formula_unit": 0.6, "magnetisation_T": 0.021, "site_moments_μB": {"Ce2": 0.7, "Te2": -0.03}, "spin_polarisation_at_fermi_level_percent": 64, "with_spin_orbit": {"sizes_of_spin_moments_μB": {"Ce": {"from": 0.06, "to": 0.78}}, "net_spin_moment_μB_per_formula_unit": 0.87}, "without_it_on_the_same_k_points": {"sizes_of_spin_moments_μB": {"Ce": {"from": 0.14, "to": 0.8}}, "net_spin_moment_μB_per_formula_unit": 0.59}, "list_of_orders": [{"order": "spins opposed in none of the Ce2–Ce2 pairs at 4.42 Å, all at 6.04 Å and none at 12.73 Å", "energy_meV_per_magnetic_atom": -105}, {"order": "spins opposed in none of the Ce2–Ce2 pairs at 4.42 Å, all at 6.04 Å and all at 12.73 Å", "energy_meV_per_magnetic_atom": -105}, {"order": "spins opposed in none of the Ce2–Ce2 pairs at 4.42 Å, none at 6.04 Å and all at 12.73 Å", "energy_meV_per_magnetic_atom": -105}, {"order": "spins opposed in all of the Ce2–Ce2 pairs at 4.42 Å, none at 6.04 Å and half at 12.73 Å", "energy_meV_per_magnetic_atom": -95}, {"order": "parallel spins (0.5 μB on Ce)", "energy_meV_per_magnetic_atom": 0}]}, "ground_state": {"method": "r²SCAN+rVV10", "program": "dft", "energy_above_hull_meV_per_atom": 48}, "notes_on_the_results": {"notes": ["By their coarse meshes of k-points, the list's energies can be several meV off.", "The magnetic order is undecided, since no other order was obtained on this structure. The values are for the one that reached it. The pairs that Te bridges at over 140° are Ce–Te–Ce at 6.06 Å (141°).", "This is the lowest state found from nine collinear starts. The list's distances and energies, per magnetic atom, are from rougher runs with fewer k-points, on the structure to which parallel spins first relaxed. With the two compared states relaxed and with the full k-points, the lowest of them no longer lies lower. The list leaves out further states, from −82 up. The atoms that count as magnetic here are half of the Ce.", "Parallel spins gain 17.1 meV per magnetic atom by a distortion that changes the crystal's symmetry, to which an opposed start led. Much of that gain may come from another filling of the f orbitals, and not from the atoms' moves. No other order was obtained there, so none is compared with it.", "The list's differences are far larger than the final runs', so its states probably have other fillings of the orbitals, and those differences aren't couplings of the spins.", "It isn't a half-metal: the minority spin has a gap of 0.16 eV, but the Fermi level lies 0.26 eV above it."]}}